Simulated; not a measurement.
{"material": "Mo(110) on LaInO₃(100) (orthorhombic perovskite structure)", "family": "metal films on ceramics with which they would react", "design": {"metal": "Mo(110)", "substrate": "LaInO3(100)"}, "interface": "Mo(110) on LaInO₃(100) (orthorhombic perovskite structure)", "metal_structure": "bcc", "model": "A clean film on a clean face, at 0 K. It is strained to a common cell with at least six of its atoms to a layer, and never to a smaller one or a multiple of that, even where the two lattices match, so it usually meets the face at many different sites. The work of adhesion is the work to part them, or twice the metal's surface energy if that is less. The contact angle follows from it by the Young–Dupré equation.", "method": "r²SCAN+rVV10 with PAW at 450 eV, in the DFT code. The learned potential PET-MAD searched for the face's reconstruction and the film's placing, and DFT relaxed the lowest that it found, with the ceramic's lower half held and the film's outer layers rigid. There is no dipole correction. Each material's crystal and surface energy, and an insulator's band edges, were calculated once beforehand, and aren't among this design's timed runs.", "check_against_measurements": {"summary": "This method failed its check. On 45 pairs that would react, changes in the work of adhesion were 1.3 J/m² from those of liquid drops, mostly read at second hand, where 0.45 was allowed and predicting none gives 0.94. Under half of the large changes had the right sign. The drops' works were divided by 0.78, for temperature. A real drop lies on the products of its reaction, while this film lies on the unreacted crystal. The angle was not scored, and the height and any barrier are unchecked.", "properties": {}}, "caution": "Some of these results are doubtful; see the notes after them.", "work_of_adhesion_J_per_m2": 2.56, "work_to_part_J_per_m2": 2.56, "work_to_part_before_sides_relax_J_per_m2": 4.85, "work_to_part_by_PET_MAD_J_per_m2": 1.91, "given_back_as_sides_relax_J_per_m2": {"film": 0.2, "ceramic": 2.1}, "contact_angle_degrees": 104, "metal_surface_energy_J_per_m2": 3.37, "ceramic_surface_energy_mean_of_both_faces_J_per_m2": 1.37, "first_layer_above_highest_ceramic_atom_angstrom": 1.28, "first_layer_to_nearest_ceramic_atom": {"Mo–O": {"least_angstrom": 2.03, "mean_angstrom": 2.31, "film_atoms": 14, "film_atoms_near_the_least": 12, "near_means_within_angstrom": 0.35}, "Mo–La": {"least_angstrom": 3.21, "mean_angstrom": 3.72, "film_atoms": 14, "film_atoms_near_the_least": 5, "near_means_within_angstrom": 0.35}, "Mo–In": {"least_angstrom": 2.79, "mean_angstrom": 3.3, "film_atoms": 14, "film_atoms_near_the_least": 7, "near_means_within_angstrom": 0.35}}, "in_the_top_angstrom_of_a_cell_of_the_bare_face": "3 O, 1 La and 2 In", "area_angstrom2": 94.0, "film_principal_strains": [0.0193, -0.0574], "angle_as_laid_between_film_shortest_in_plane_bond_and_face_shortest_repeat_degrees": 25.6, "k_mesh": [3, 3, 1], "electron_barrier_with_HSE06_edges_eV": 1.07, "ceramic_HSE06_gap_on_its_mesh_eV": 4.39, "barrier_range_over_the_middle_atoms_eV": 0.69, "barrier_definition": "The bulk's HSE06 conduction edge, lined up on the electrostatic potential at the slab's middle atoms, less the slab's r²SCAN+rVV10 Fermi level. The range is the span of those atoms' line-ups. That span is between single sites of a thin, relaxed slab, and isn't the mean's error. In 173 test designs the innermost atoms alone moved the mean by at most about 0.25 eV.", "bulk_HSE06_and_r2SCAN_edges_seconds_on_16_CPUs": 162, "crystals": ["LaInO₃ is indexed in Pnma, with a = 5.934 Å, b = 8.219 Å, c = 5.718 Å, as DFT relaxed it. It started from the Crystallography Open Database's entry 2013696, which PET-MAD relaxed first."], "structure_relaxed_by_PET_MAD": {"cell_angstrom": [[-8.219, 5.718, 0.0], [-8.219, -5.718, 0.0], [0.0, 0.0, 30.35]], "elements": ["O", "O", "O", "O", "La", "La", "O", "O", "In", "In", "In", "In", "O", "O", "La", "La", "O", "O", "O", "O", "O", "O", "O", "O", "La", "La", "O", "O", "In", "In", "In", "In", "O", "O", "La", "La", "O", "O", "O", "O", "O", "O", "O", "O", "La", "La", "O", "O", "In", "In", "In", "In", "O", "O", "La", "La", "O", "O", "O", "O", "O", "O", "O", "O", "La", "La", "O", "O", "In", "In", "In", "In", "O", "O", "La", "La", "O", "O", "O", "O", "Mo", "Mo", "Mo", "Mo", "Mo", "Mo", "Mo", "Mo", "Mo", "Mo", "Mo", "Mo", "Mo", "Mo", "Mo", "Mo", "Mo", "Mo", "Mo", "Mo", "Mo", "Mo", "Mo", "Mo", "Mo", "Mo", "Mo", "Mo", "Mo", "Mo", "Mo", "Mo", "Mo", "Mo", "Mo", "Mo", "Mo", "Mo", "Mo", "Mo", "Mo", "Mo", "Mo", "Mo", "Mo", "Mo", "Mo", "Mo", "Mo", "Mo", "Mo", "Mo", "Mo", "Mo", "Mo", "Mo"], "positions_angstrom": [[-4.254, 1.949, 5.5], [-12.473, 1.949, 5.5], [-8.079, 1.949, 5.5], [-8.079, -3.768, 5.5], [-10.276, -2.99, 6.146], [-10.276, 2.728, 6.146], [-14.385, -0.647, 6.036], [-6.166, -0.647, 6.036], [-8.105, -5.63, 6.436], [-8.105, 0.088, 6.436], [-4.227, 0.088, 6.436], [-12.446, 0.088, 6.436], [-2.057, 0.398, 6.503], [-10.276, 0.398, 6.503], [-6.167, 2.8, 6.546], [-6.167, -2.917, 6.546], [-11.851, -1.688, 7.494], [-3.632, -1.688, 7.494], [-8.699, -1.688, 7.493], [-8.699, 4.03, 7.493], [-4.57, 1.062, 8.282], [-12.79, 1.062, 8.282], [-7.757, 1.064, 8.28], [-7.757, -4.654, 8.28], [-10.276, -0.124, 8.975], [-2.056, -0.124, 8.975], [-6.165, 3.534, 9.017], [-6.165, -2.184, 9.017], [-8.184, -2.834, 9.302], [-8.184, 2.884, 9.302], [-4.146, 2.883, 9.303], [-4.146, -2.834, 9.303], [-10.274, -3.458, 9.425], [-10.274, 2.26, 9.425], [-6.165, 0.092, 9.75], [-14.384, 0.092, 9.75], [-11.841, -1.119, 10.513], [-3.622, -1.119, 10.513], [-8.706, -1.119, 10.513], [-8.706, 4.599, 10.513], [-4.599, 1.764, 11.135], [-12.745, 1.812, 11.167], [-7.756, 1.799, 11.138], [-7.765, -3.932, 11.138], [-10.263, -2.801, 12.176], [-10.274, 3.018, 11.958], [-14.368, -0.49, 12.201], [-6.179, -0.597, 12.248], [-0.012, 0.018, 12.251], [-8.277, 0.073, 12.268], [-4.097, 0.017, 12.269], [-12.268, 0.046, 12.254], [-2.059, 0.558, 12.406], [-10.27, 0.741, 12.575], [-6.152, 2.816, 12.632], [-6.179, -2.97, 12.603], [-11.87, -1.593, 13.561], [-3.576, -1.646, 13.662], [-8.673, -1.478, 13.69], [-8.707, 4.037, 13.58], [-4.638, 1.187, 13.994], [-12.581, 1.164, 14.176], [-7.752, 1.295, 14.04], [-7.823, -4.526, 14.028], [-10.433, -0.081, 14.915], [-1.924, -0.056, 14.817], [-6.104, 3.547, 14.876], [-6.185, -2.441, 14.847], [-8.388, -2.861, 15.452], [-8.14, 2.88, 15.438], [-12.296, -2.988, 15.404], [-4.104, -2.81, 15.5], [-10.313, -3.464, 14.657], [-10.209, 2.083, 15.761], [-6.224, -0.141, 15.044], [-14.357, 0.083, 15.24], [-12.325, -0.833, 16.638], [-3.121, 0.504, 16.792], [-7.656, 0.509, 16.857], [-8.396, 5.898, 16.718], [-15.224, 0.863, 18.186], [-18.001, 1.282, 18.016], [-19.828, -1.004, 18.103], [-21.595, -2.902, 18.192], [-19.223, 3.765, 17.989], [-20.85, 1.542, 18.046], [-22.737, -0.452, 18.256], [-24.537, -2.459, 18.224], [-22.025, 4.005, 18.108], [-23.821, 2.079, 18.187], [-25.6, -0.119, 18.144], [-16.771, -1.365, 18.082], [-26.827, 2.426, 17.8], [-28.629, 0.521, 18.168], [-13.625, 0.576, 20.354], [-16.568, 0.982, 20.36], [-18.313, -1.096, 20.277], [-20.08, -3.089, 20.367], [-17.756, 3.437, 20.38], [-19.478, 1.398, 20.311], [-21.23, -0.649, 20.381], [-23.018, -2.689, 20.421], [-20.658, 3.849, 20.283], [-22.404, 1.828, 20.372], [-24.183, -0.222, 20.394], [-23.592, 4.271, 20.344], [-25.359, 2.215, 20.306], [-27.12, 0.216, 20.318], [-15.088, 0.788, 22.628], [-18.024, 1.196, 22.628], [-19.785, -0.846, 22.628], [-21.546, -2.888, 22.628], [-19.198, 3.646, 22.628], [-20.959, 1.604, 22.628], [-22.72, -0.438, 22.628], [-24.482, -2.48, 22.628], [-22.133, 4.055, 22.628], [-23.894, 2.013, 22.628], [-25.656, -0.029, 22.628], [-16.85, -1.254, 22.628], [-26.83, 2.421, 22.628], [-28.591, 0.379, 22.628], [-13.621, 0.583, 24.85], [-16.556, 0.992, 24.85], [-18.317, -1.05, 24.85], [-20.078, -3.092, 24.85], [-17.73, 3.442, 24.85], [-19.491, 1.4, 24.85], [-21.253, -0.642, 24.85], [-23.014, -2.684, 24.85], [-20.666, 3.85, 24.85], [-22.427, 1.808, 24.85], [-24.188, -0.234, 24.85], [-23.601, 4.259, 24.85], [-25.362, 2.217, 24.85], [-27.123, 0.175, 24.85]]}, "structure_relaxed_by_DFT": {"cell_angstrom": [[-8.219, 5.718, 0.0], [-8.219, -5.718, 0.0], [0.0, 0.0, 30.35]], "elements": ["O", "O", "O", "O", "La", "La", "O", "O", "In", "In", "In", "In", "O", "O", "La", "La", "O", "O", "O", "O", "O", "O", "O", "O", "La", "La", "O", "O", "In", "In", "In", "In", "O", "O", "La", "La", "O", "O", "O", "O", "O", "O", "O", "O", "La", "La", "O", "O", "In", "In", "In", "In", "O", "O", "La", "La", "O", "O", "O", "O", "O", "O", "O", "O", "La", "La", "O", "O", "In", "In", "In", "In", "O", "O", "La", "La", "O", "O", "O", "O", "Mo", "Mo", "Mo", "Mo", "Mo", "Mo", "Mo", "Mo", "Mo", "Mo", "Mo", "Mo", "Mo", "Mo", "Mo", "Mo", "Mo", "Mo", "Mo", "Mo", "Mo", "Mo", "Mo", "Mo", "Mo", "Mo", "Mo", "Mo", "Mo", "Mo", "Mo", "Mo", "Mo", "Mo", "Mo", "Mo", "Mo", "Mo", "Mo", "Mo", "Mo", "Mo", "Mo", "Mo", "Mo", "Mo", "Mo", "Mo", "Mo", "Mo", "Mo", "Mo", "Mo", "Mo", "Mo", "Mo"], "positions_angstrom": [[-4.254, 1.949, 5.5], [-12.473, 1.949, 5.5], [-8.079, 1.949, 5.5], [-8.079, -3.768, 5.5], [-10.276, -2.99, 6.146], [-10.276, 2.728, 6.146], [-14.385, -0.647, 6.036], [-6.166, -0.647, 6.036], [-8.105, -5.63, 6.436], [-8.105, 0.088, 6.436], [-4.227, 0.088, 6.436], [-12.446, 0.088, 6.436], [-2.057, 0.398, 6.503], [-10.276, 0.398, 6.503], [-6.167, 2.8, 6.546], [-6.167, -2.917, 6.546], [-11.851, -1.688, 7.494], [-3.632, -1.688, 7.494], [-8.699, -1.688, 7.493], [-8.699, 4.03, 7.493], [-4.57, 1.062, 8.282], [-12.79, 1.062, 8.282], [-7.757, 1.064, 8.28], [-7.757, -4.654, 8.28], [-10.276, -0.124, 8.975], [-2.056, -0.124, 8.975], [-6.165, 3.534, 9.017], [-6.165, -2.184, 9.017], [-8.184, -2.834, 9.302], [-8.184, 2.884, 9.302], [-4.146, 2.883, 9.303], [-4.146, -2.834, 9.303], [-10.274, -3.458, 9.425], [-10.274, 2.26, 9.425], [-6.165, 0.092, 9.75], [-14.384, 0.092, 9.75], [-11.841, -1.119, 10.513], [-3.622, -1.119, 10.513], [-8.706, -1.119, 10.513], [-8.706, 4.599, 10.513], [-4.577, 1.774, 11.136], [-12.755, 1.807, 11.147], [-7.748, 1.803, 11.124], [-7.753, -3.943, 11.114], [-10.28, -2.798, 12.158], [-10.265, 3.029, 11.97], [-14.365, -0.499, 12.187], [-6.178, -0.582, 12.196], [-0.005, 0.021, 12.25], [-8.283, 0.084, 12.261], [-4.091, 0.016, 12.271], [-12.263, 0.057, 12.255], [-2.05, 0.561, 12.369], [-10.272, 0.763, 12.545], [-6.142, 2.816, 12.629], [-6.177, -2.951, 12.575], [-11.881, -1.589, 13.547], [-3.55, -1.637, 13.636], [-8.689, -1.474, 13.657], [-8.687, 4.053, 13.596], [-4.632, 1.18, 13.991], [-12.604, 1.187, 14.141], [-7.758, 1.307, 14.009], [-7.814, -4.505, 13.993], [-10.415, -0.087, 14.911], [-1.933, -0.021, 14.788], [-6.091, 3.505, 14.89], [-6.173, -2.408, 14.799], [-8.362, -2.869, 15.413], [-8.157, 2.876, 15.439], [-12.283, -2.996, 15.414], [-4.094, -2.793, 15.473], [-10.315, -3.454, 14.632], [-10.232, 2.083, 15.719], [-6.238, -0.129, 15.035], [-14.347, 0.05, 15.18], [-12.342, -0.812, 16.617], [-3.165, 0.503, 16.764], [-7.702, 0.546, 16.811], [-8.408, 5.881, 16.68], [-15.24, 0.833, 18.175], [-18.024, 1.244, 18.019], [-19.856, -1.025, 18.079], [-21.655, -2.886, 18.132], [-19.248, 3.785, 17.981], [-20.86, 1.526, 18.059], [-22.784, -0.416, 18.229], [-24.585, -2.459, 18.16], [-22.039, 4.019, 18.128], [-23.826, 2.092, 18.161], [-25.642, -0.077, 18.144], [-16.806, -1.366, 18.083], [-26.849, 2.419, 17.839], [-28.629, 0.546, 18.144], [-13.638, 0.596, 20.323], [-16.588, 1.006, 20.328], [-18.328, -1.063, 20.259], [-20.097, -3.082, 20.342], [-17.763, 3.453, 20.351], [-19.508, 1.402, 20.299], [-21.254, -0.633, 20.342], [-23.035, -2.68, 20.391], [-20.684, 3.84, 20.293], [-22.439, 1.825, 20.36], [-24.21, -0.219, 20.359], [-23.623, 4.277, 20.32], [-25.39, 2.206, 20.295], [-27.154, 0.188, 20.313], [-15.108, 0.795, 22.582], [-18.043, 1.203, 22.582], [-19.804, -0.839, 22.582], [-21.565, -2.881, 22.582], [-19.217, 3.654, 22.582], [-20.978, 1.612, 22.582], [-22.74, -0.43, 22.582], [-24.501, -2.472, 22.582], [-22.152, 4.062, 22.582], [-23.914, 2.02, 22.582], [-25.675, -0.022, 22.582], [-16.869, -1.247, 22.582], [-26.849, 2.428, 22.582], [-28.61, 0.386, 22.582], [-13.64, 0.59, 24.804], [-16.575, 0.999, 24.804], [-18.336, -1.043, 24.804], [-20.098, -3.085, 24.804], [-17.749, 3.449, 24.804], [-19.511, 1.407, 24.804], [-21.272, -0.635, 24.804], [-23.033, -2.677, 24.804], [-20.685, 3.858, 24.804], [-22.446, 1.816, 24.804], [-24.207, -0.226, 24.804], [-23.62, 4.266, 24.804], [-25.381, 2.224, 24.804], [-27.143, 0.182, 24.804]]}, "notes_on_the_results": {"warnings": ["The ceramic's top, from which the height is taken, is at its highest O, and 0.67 Å above the bare face's. Of the atoms in its outer 1 Å, 5 of 6 O have risen by 0.12 to 0.67 Å, 4 of 4 In have risen by 0.21 to 0.27 Å, 1 of 6 O has sunk by 0.97 Å and 2 of 2 La have sunk by 0.31 to 0.46 Å.", "Relaxed from where they part, the two sides would give 2.80 J/m². The work to part is less, since a side lies lower when it's relaxed as it was first made.", "By PET-MAD's energies of known phases, these two would react, by 0.07 eV an atom. This is their contact before any new phase has grown."]}, "run_times": ["search of a film's placings with PET-MAD (136 atoms): 128 s on 16 vCPUs (AMD EPYC).", "r²SCAN+rVV10 relaxation of a slab, 6 runs (56 to 136 atoms): 47 to 1,914 s each on 16 vCPUs (AMD EPYC, Intel Xeon).", "r²SCAN+rVV10 levels of a slab (136 atoms): 109 s on 16 vCPUs (AMD EPYC)."]}